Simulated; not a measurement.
{"formula": "RbCuMn2Cl8", "space_group": "P-3", "property": "band gap", "method": {"name": "HSE06, without phonons or spin–orbit coupling", "program": "dft", "known_error": "In our tests on 44 magnetic insulators of 3d metals, HSE06 missed the measured gap, mostly an edge of absorption, by 0.7 eV on average, and was usually too wide."}, "notes": ["The least direct gap is taken within one spin.", "HSE06's band edges were sought on its k-mesh, at points where the ground state's bands lie at or near their edges, and where its own levels pointed to a narrower gap. So a place that symmetry doesn't fix is usually taken from those bands, and is only rough.", "HSE06 can hold up moments and open a false gap in a compound that is really a metal, as many with one d electron or a mixed valence are.", "Coordinates of k are in the reciprocal axes of the conventional cell.", "The remaining notes are on the crystal's structure and ground state.", "r²SCAN binds monovalent Cu in halides too weakly against divalent Cu and the metal, by 0.3 to 0.5 eV for each Cu atom in our tests against measurement. So it makes the real CuCl, CuBr and CuI unstable, and halides with less Cu too stable.", "r²SCAN+U+rVV10 can choose the wrong magnetic order, or give one to a crystal that really has none."], "values": {"band_gap_eV": 0.76, "gap_type": "indirect", "valence_top_at": "Γ", "conduction_bottom_at": "near k = (0.13, 0.3, 0.38)", "least_direct_gap_eV": 0.9, "least_direct_gap_at": "L", "sizes_of_the_largest_moments_within_atomic_spheres_μB": {"Mn": 4.2, "Cu": 0.76, "Cl": 0.1}}, "structure": {"cell": {"a": 6.241, "c": 8.665}, "sites": [["Rb", "1a", 0, 0, 0], ["Cu", "1b", 0, 0, 0.5], ["Mn", "2d", "1/3", "2/3", 0.2727], ["Cl", "2d", "1/3", "2/3", 0.0091], ["Cl", "6g", -0.0243, 0.2936, 0.34]], "relaxed_in": "r²SCAN+U+rVV10 (U = 1.7 eV on Mn)", "starting_structure": "a calculated one from the Alexandria database"}, "ground_state": {"method": "r²SCAN+U+rVV10", "program": "dft", "energy_above_hull_meV_per_atom": 89, "band_gap_eV": 0.23, "magnetic_order": "ferrimagnetic"}, "notes_on_the_results": {"notes": ["Both edges belong to the majority spin."]}, "run_times": {"this_property": ["HSE06 single point with band energies, 3 runs (12 atoms, 24 k-points, spin-polarised): from 52 s to 71 s (both of those: bands at 4 k-points) on 16 vCPUs (Intel Xeon), summing to 3.2 min.", "PBEsol+U single point, 6 runs (12 atoms, 12 k-points, spin-polarised): 7 to 14 s each on 4 vCPUs (Intel Xeon), summing to 67 s.", "PBEsol+U search for the lowest filling of the orbitals (12 atoms, 12 k-points, spin-polarised, light settings): 22 s on 4 vCPUs (Intel Xeon).", "Together these used 57 vCPU-minutes."]}}